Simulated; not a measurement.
{"formula": "Ba8NiPdAu2", "space_group": "P2/m", "property": "orbital make-up of the electronic states", "method": {"name": "r²SCAN, with Löwdin's projections of the states", "program": "our DFT code", "known_error": "In our tests on 61 crystals, our DFT code and VASP agreed within 0.05 eV on a centre and 1 point on a share nine times in ten, but another choice of orbitals often changes a share by 10 to 60% of itself, and typically moves a centre by 0.1 eV, or by 0.3 for an early metal's d and 0.7 for a metal's p."}, "notes": ["Our DFT code projects the states on free atoms' orbitals, made orthogonal by Löwdin's method, and our own script averages over energy, so counts and shares are approximate.", "A shell's centre is the mean energy of the middle 80% of its filled states, over all its element's atoms, and its marks are the means around their 10% and 90% points. Its count includes its share of the bonds, so a formally empty shell has one too.", "Energies are from the Fermi level, and states are counted down to −12 eV, or −17 for Ba 5p. A shell may have gaps between its marks, so its centre is a mean and needn't be a level. Weight in a distant band can pull a mark far out, and the centre too.", "Densities of states are of both spins, and are converged to about 5%, except beside narrow peaks and in dips. Those at the Fermi level are averaged over about 0.1 eV, so beside a steep edge they take in its tail.", "The rest of the states lies in shells that aren't named, such as most elements' outer s, or in no orbital, as between the atoms. Most metals' empty p shells aren't projected on, so their neighbours' counts and shares take in part of that weight.", "The empty d shell of Ba is projected on for the shares, and not for the counts.", "The d shell of Ba is wide enough to take in part of the neighbours' states, so its weight at the Fermi level can be too high.", "These states are calculated without spin–orbit coupling, which would split Au 5d and Ba 5p."], "structure": {"cell": {"a": 7.611, "b": 9.502, "c": 7.669, "beta": 90.23}, "sites": [["Ba", "2m", 0.2818, 0, 0.2973], ["Ba", "2n", 0.2866, 0.5, 0.3021], ["Ba", "4o", 0.2007, 0.245, 0.8137], ["Ni", "1a", 0, 0, 0], ["Pd", "1b", 0, 0.5, 0], ["Au", "2l", 0.5, 0.2481, 0.5]], "relaxed_in": "r²SCAN", "starting_structure": "a calculated one from the Alexandria database"}, "values": {"filled_shells": {"Ba 5p": {"electrons_per_atom": 6.0, "centre_eV": -14.47, "lower_mark_eV": -14.7, "upper_mark_eV": -14.3}, "Ni 3d": {"electrons_per_atom": 9.2, "centre_eV": -1.44, "lower_mark_eV": -1.5, "upper_mark_eV": -1.4}, "Pd 4d": {"electrons_per_atom": 9.7, "centre_eV": -2.96, "lower_mark_eV": -3.1, "upper_mark_eV": -2.9}, "Au 5d": {"electrons_per_atom": 9.8, "centre_eV": -4.9, "lower_mark_eV": -5.0, "upper_mark_eV": -4.8}}, "states_at_the_fermi_level_per_eV_per_atom": 0.55, "mean_states_per_eV_per_atom_in_ranges_from_the_fermi_level": {"−1.5 to 0 eV": 1.04, "−0.3 to 0 eV": 0.48, "0 to 0.3 eV": 0.78, "0 to 1.5 eV": 1.49}, "shares_at_the_fermi_level_percent": {"Ba 5d": 66, "Ni 3d": 2, "Pd 4d": 1, "Au 5d": 1, "the rest": 32}, "states_at_the_fermi_level_per_eV_per_atom_of_its_element": {"Ba 5d": 0.54, "Ni 3d": 0.11, "Pd 4d": 0.038, "Au 5d": 0.017}}, "ground_state": {"method": "r²SCAN", "program": "our DFT code", "energy_above_hull_meV_per_atom": 27, "magnetic_order": "none"}, "notes_on_the_results": {"notes": ["Within 1.5 eV of the Fermi level the density of states, per eV and atom and averaged over about 0.1 eV, is highest (3.83) at −1.45 eV. It stays above half of that from −1.53 to −1.32 eV, which reaches beyond those 1.5 eV. Within 1.5 eV of the Fermi level it is lowest (0.27) at −1.20 eV."]}, "run_times": {"this_property": ["Our DFT code, r²SCAN single point with density of states, 2 runs (12 atoms, 100 k-points, 567-point k-mesh for the density of states): 65 to 69 s each on 16 vCPUs (AMD EPYC).", "Of these, the runs added for the analysis of the shells (methods run: r²SCAN) used 17 vCPU-minutes.", "Of these, the runs added for the analysis of the Fermi level (methods run: r²SCAN) used 18 vCPU-minutes.", "A calculation may also rest on runs that weren't added for it."]}}